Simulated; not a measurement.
{"material": "amorphous Hf₅₇Ta₄₃ oxide", "family": "amorphous high-κ oxides", "design": {"base": "Hf", "second": "Ta", "second_percent": 43, "third": null, "third_percent": 0, "fourth": null, "fourth_percent": 0, "nitrogen": 0}, "nominal_atomic_percent": {"Hf": 17.73, "O": 68.9, "Ta": 13.37}, "method": "The learned potential PET-MAD-S 1.6 cooled 6 melts of about 102 atoms (starting temperature 4300 to 4500 K) at 94 to 99 K/ps, with its pressure corrected to DFT's, to 45% of their starting temperature, and then to 300 K in a few ps. r²SCAN+rVV10 then relaxed each glass's atoms and volume at 0 K. Springs kept the hot anions from pairing. So fast a quench leaves more disorder than a real glass has, and the composition may really crystallise or unmix. VASP then calculated the cells in r²SCAN+rVV10 at one k-point, without spin. A cell counts as relaxed if no force is over 0.15 eV/Å. A learned potential proposes how the ions follow a strain or a field, and directions in which it slides are pinned. That can leave one cell's modulus a fifth too high. The moduli are Voigt's averages, an upper bound. Neighbours are counted within 1.32 times the cation's usual distance to its three nearest anions, and their means are over the cations. The mean bond length averages each kind of bond's median. The formation energy is from the elements' crystals and molecules, whose runs had their own cutoff and k-meshes, with no correction. The electrons' responses are plain r²SCAN's. The spectrum is of independent electrons on a finer mesh, with the empty bands raised by HSE06's shift. Tauc's line is fitted where α is 30,000 to 200,000 per cm, and no gap is given where it ends well below the cells' lowest transitions. The index is at 633 nm, from ε∞ in a finite field, with that spectrum's dispersion.", "check_against_measurements": {"summary": "Against measurements on dense films and bulk glasses of oxides and oxynitrides, this method's mean error, and its root-mean-square error in a change, were: density 1% low and 5% (45 cases); Young's modulus 18% low and 21% (29 cases); index 1% high and 3% (34 cases); dielectric constant κ 3% low and 37% (76 cases); Tauc gap 13% low and 23% (31 cases, and 1 with no value). Over amorphous materials of all sorts, they were 1% high and 2% for 50 bond lengths, and 1% high and 13% for 53 coordination numbers. No formation energy or thermal conductivity was compared.", "properties": {"density": {"bar": "met", "least_change_taken_as_resolved": "12%"}, "Young's modulus": {"bar": "missed, with an error in a change of 21% (23% among films), against a bar of 11% and 64% for predicting no change", "least_change_taken_as_resolved": "26%"}, "refractive index": {"bar": "missed, with an error in a change of 4.1% among films, against a bar of 3.5% and 19% for predicting no change", "least_change_taken_as_resolved": "7%"}, "dielectric constant κ": {"bar": "missed, with an error in a change of 37% (45% among films), against a bar of 15% and 90% for predicting no change", "least_change_taken_as_resolved": "57%"}, "Tauc gap": {"bar": "missed, with an error in a change of 23%, against a bar of 9% and 39% for predicting no change", "least_change_taken_as_resolved": "26%"}, "mean bond length": {"bar": "missed, with an error in a change of 2.7% among films, against a bar of 2% and 22% for predicting no change", "least_change_taken_as_resolved": "4%"}, "mean coordination number": {"bar": "missed, with an error in a change of 13% (15% among films), against a bar of 10% and 69% for predicting no change", "least_change_taken_as_resolved": "17%"}}}, "density_g_per_cm3": {"mean": 8.44, "standard_error": 0.116, "cells": 6}, "youngs_modulus_gpa": {"mean": 117.78, "standard_error": 5.512, "cells": 6}, "refractive_index": {"mean": 2.069, "standard_error": 0.017, "cells": 4}, "static_dielectric_constant": {"mean": 16.618, "standard_error": 0.337, "cells": 4}, "tauc_gap_ev": {"mean": 5.01, "standard_error": 0.049, "cells": 4}, "mean_coordination": {"mean": 6.032, "standard_error": 0.085, "cells": 6}, "mean_bond_length_angstrom": {"mean": 2.049, "standard_error": 0.01, "cells": 6}, "formation_energy_ev_per_atom": {"mean": -3.391, "standard_error": 0.01, "cells": 6}, "reuss_lower_bound_on_youngs_modulus_gpa": 98.532, "neighbours": {"Hf": {"O": {"number": 6.259, "median_distance_angstrom": 2.103}}, "O": {"Hf": {"number": 1.606, "median_distance_angstrom": 2.103}, "Ta": {"number": 1.116, "median_distance_angstrom": 1.971}}, "Ta": {"O": {"number": 5.732, "median_distance_angstrom": 1.971}}}, "spectrum": {"note": "Near and below the gap it includes the defect states that so fast a quench leaves.", "photon_energy_ev": [4.0, 4.5, 5.0, 5.5, 6.0, 6.5, 7.0, 7.5, 8.0], "epsilon_2": [0.0, 0.001, 0.036, 0.458, 1.706, 3.321, 4.576, 5.069, 5.143]}, "notes_on_the_results": {"remarks": ["HSE06's highest filled and lowest empty levels at Γ, which may be a defect's, lie 4.56, 5.15, 4.98, 5.09 eV apart in the cells. It puts the six levels on each side of the gap 1.08 eV further apart, on average, than r²SCAN does.", "Tauc's line is fitted to the cells' mean r²SCAN spectrum of independent electrons, raised by that much, where α is 30,000 to 200,000 cm⁻¹. α first reaches 10,000 cm⁻¹ at 5.15 eV and 100,000 cm⁻¹ at 5.75 eV.", "The cells' own indices are 2.050, 2.031, 2.093, 2.101, and those cells' mean density is 8.406 g/cm³."]}, "run_times": ["melt and quench on the learned potential PET-MAD-S 1.6, 6 runs (96 to 103 atoms): 4,277 to 9,391 s each on 4 vCPUs (AMD EPYC, Intel Xeon).", "r²SCAN+rVV10 relaxation in VASP, 6 runs (96 to 103 atoms): 281 to 1,161 s each on 16 vCPUs (AMD EPYC, Intel Xeon).", "r²SCAN response to a field in VASP, 4 runs (96 to 103 atoms): 1,291 to 2,095 s each on 16 vCPUs (AMD EPYC, Intel Xeon).", "r²SCAN+rVV10 force constants in VASP, 4 runs (96 to 103 atoms): 570 to 940 s each on 16 vCPUs (AMD EPYC, Intel Xeon).", "r²SCAN+rVV10 elastic constants in VASP, 6 runs (96 to 103 atoms): 937 to 2,119 s each on 16 vCPUs (AMD EPYC, Intel Xeon).", "HSE06 levels in VASP, 4 runs (96 to 103 atoms): 231 to 431 s each on 16 vCPUs (AMD EPYC, Intel Xeon).", "r²SCAN optical spectrum in VASP, 4 runs (96 to 103 atoms): 669 to 1,282 s each on 16 vCPUs (AMD EPYC, Intel Xeon)."]}